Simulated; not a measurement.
{"property": "hyperfine couplings of a paramagnetic defect, as ESR and ENDOR would see them", "host": "monoclinic HfO₂", "formula": "HfO2", "defect": "In on a site of Hf next to S on a site of O", "symbol": "In_Hf–S_O", "charge": 0, "spin_S": "1/2", "lies_on": "site 2 of O's 2 kinds (3 Hf at a mean 2.08 Å in the crystal)", "method": "Every coupling is calculated by DFT, and not measured, in the plane-wave PAW program VASP 6.6.1 (a patched build), with the tensors as in Szász, Hornos, Marsman and Gali (Phys. Rev. B 88, 075202). Each is under its method's name: the screened hybrid HSE06; DD-PBE0, an unscreened hybrid with a share of 1/ε∞ = 0.22 of exact exchange (with ε∞ from r²SCAN in our DFT code); the meta-GGA r²SCAN; or the GGA PBEsol. With less exact exchange a trapped carrier tends to spread further. The cell has 144 sites, on r²SCAN's lattice from our DFT code, with the Γ point alone, a cutoff of 400 eV and the PAW files Hf_sv, In_d, O and S_GW. The starting structure and the spin came from an earlier search over sites, shapes and spins, in r²SCAN and HSE06 in our DFT code. HSE06 relaxed it at that spin, aiming at forces under 0.05 eV/Å. Each method was then made self-consistent at that one structure and spin, from HSE06's orbitals. The contact term includes VASP's perturbative term for the core's polarisation at O, which VASP finds with a GGA's potential in every method. It leaves out the frozen core's polarisation at Hf, In and S. No quadrupole coupling is given for Hf, as the field gradient there depends too much on the PAW file or on spin–orbit coupling. The calculation is scalar-relativistic, with no spin–orbit coupling, and so has no g shift and no orbital term. It has no vibrations either. Nuclear spins, moments and abundances are from EasySpin's table, after Stone (IAEA INDC(NDS)-0658 and 0650).", "lab_check": "For nuclei other than transition-metal guests' own, the method passed its check against 73 measured couplings of 45 centres: HSE06's median error in a coupling's size was 7%, with 65 within 30%. DD-PBE0's was 7%, r²SCAN's 10% and PBEsol's 19%. HSE06's median error in 16 measured quadrupole couplings' sizes was 8%, and 58 of 71 centres had the point group of their source's model. Signs weren't checked, and many of the measured values were read from abstracts or from others' tables. Another 8 measured centres have no finished calculation.", "known_error": "In tests in HSE06 on a few centres, the largest coupling of the atom with the most spin changed by up to 7% in a cell twice as large (5 centres, in SiC, AlN, Si₃N₄ and HfO₂), by up to 3% with a higher cutoff and finer grids (9 centres), and by under 1% when relaxed further (10). In the first two of those tests, weaker couplings changed by up to 11% and 6%. All of those were at the Γ point. For five more centres in smaller cells of InGaZnO₄, In₂O₃ and ZnO, three of them at a mean-value point, the higher cutoff and finer grids changed none by over 4%. In narrower gaps the spin reaches further, and the errors are larger: for Se⁺ in Si, in PBEsol, 512 sites on a mesh changed the nearest Si's coupling by about 20%, and a weaker one by over a factor of two. Each PAW file was tested on a few small radicals or free ions, against all-electron X2C in PySCF in the same functional, with the coupling's operator by our own code. Each isotope below has VASP's error in a for the worst test with s-like spin, and for the worst with pure p or d spin, whose a comes from polarisation alone, where there was such a test. Those errors are percentages of the all-electron HSE06 value, and a positive one lies on the side away from zero. With p or d spin, much of r²SCAN's and PBEsol's difference from HSE06 in a is this error in the core's treatment, so b and the atoms' spins compare the functionals more fairly. The field gradients weren't tested in that way. Quadrupole couplings of B, Zn, Ga, Ge and In may be somewhat off. Searching 61 defects again, with three times the random moves, found a lower state at 7 of their 183 stable charges (4%).", "definitions": "Couplings are for H = S·A·I, with the state's whole spin S, and include the sign of the isotope's magnetic moment. The isotropic part a is the contact term. The axial part b is half of the dipolar principal value of largest size, so an axial tensor has a + 2b along its axis and a − b across it. At g = 2, 28.0 MHz splits a line by 1 mT. Vzz is the electric field gradient's principal value of largest size, and η is |Vxx − Vyy|/|Vzz|. In the methods other than HSE06, b and Vzz are from the principal values whose axes lie nearest to HSE06's. An atom's spin is the net spin, in electrons, of all the space that is nearer to it than to any other atom, so a vacancy's is shared among its neighbours. The parts by angular momentum are those within its PAW sphere, which misses much of a diffuse orbital and can take in some of a neighbour's. Places are in Å from the defect's middle. They and the axes are in the Cartesian frame of the primitive cell below. A small v is a vacancy.", "notes": ["In the search this charge was never the lowest, at any Fermi level in the gap, so it would be seen only out of equilibrium, as after light or irradiation.", "A list of an atom's neighbours stops at twelve, so more can lie within its range of lengths."], "structure_in_HSE06": {"in_words": "One S lies 0.93 Å from a 3-fold site of O, with 1 In at 2.36 Å, 8 O at 2.36 to 2.99 Å and 3 Hf at 2.46 to 2.84 Å. One In lies 0.32 Å from a 7-fold site of Hf, with 6 O at 2.07 to 2.53 Å and 1 S at 2.36 Å. Those two atoms are 2.36 Å apart.", "atoms_as_element_x_y_z_spin": ["S 0.47 -1.08 0.03 0.47", "In -0.47 1.08 -0.03 0.01", "O -1.13 2.32 -1.54 0.00", "O 1.44 1.89 0.25 0.00", "O -1.57 2.43 1.17 0.00", "O 0.34 0.22 1.99 0.36", "O -2.10 -0.34 0.98 0.00", "Hf 2.73 -1.91 -0.47 0.00", "O -1.56 -0.32 -1.82 0.00", "O 1.48 -3.50 0.14 0.01", "Hf -0.84 -1.40 2.50 -0.01", "Hf -0.02 -1.43 -2.75 0.03", "O -1.03 -2.96 -1.50 0.04", "O -1.50 -2.91 1.13 0.00", "O 3.22 -0.37 0.92 0.01", "O 1.77 -2.41 -2.32 0.03"]}, "spin_on_all_atoms_by_element": {"HSE06": {"Hf": 0.02, "In": 0.01, "O": 0.5, "S": 0.47}, "DD-PBE0": {"Hf": 0.02, "In": 0.01, "O": 0.5, "S": 0.47}, "r²SCAN": {"Hf": 0.02, "In": 0.01, "O": 0.51, "S": 0.46}, "PBEsol": {"Hf": 0.03, "In": 0.01, "O": 0.52, "S": 0.44}}, "isotopes": {"³³S": {"I": "3/2", "γ/2π_MHz/T": 3.272, "Q_barn": -0.0678, "natural_abundance_percent": 0.76, "tests_on_radicals": {"with s-like spin": {"all_electron_a_in_HSE06_MHz": 230, "VASP's_error_percent": {"HSE06": 1, "r²SCAN": -3, "PBEsol": 3}}, "with pure p spin": {"all_electron_a_in_HSE06_MHz": 34.3, "VASP's_error_percent": {"HSE06": -1, "r²SCAN": -18, "PBEsol": 18}}, "VASP's_error_in_b_in_HSE06_percent": 0}}, "¹¹⁵In": {"I": "9/2", "γ/2π_MHz/T": 9.386, "Q_barn": 0.77, "natural_abundance_percent": 95.71, "tests_on_radicals": {"with s-like spin": {"all_electron_a_in_HSE06_MHz": 3007, "VASP's_error_percent": {"HSE06": -3, "r²SCAN": 0, "PBEsol": 1}}, "with pure p spin": {"all_electron_a_in_HSE06_MHz": -489, "VASP's_error_percent": {"HSE06": -3, "r²SCAN": 2, "PBEsol": -2}}, "VASP's_error_in_b_in_HSE06_percent": 0}}, "¹⁷O": {"I": "5/2", "γ/2π_MHz/T": -5.774, "Q_barn": -0.0256, "natural_abundance_percent": 0.038, "tests_on_radicals": {"with s-like spin": {"all_electron_a_in_HSE06_MHz": -275, "VASP's_error_percent": {"HSE06": 3, "r²SCAN": 15, "PBEsol": 6}}, "with pure p spin": {"all_electron_a_in_HSE06_MHz": -58.8, "VASP's_error_percent": {"HSE06": 5, "r²SCAN": 69, "PBEsol": 19}}, "VASP's_error_in_b_in_HSE06_percent": 2}}, "¹⁷⁷Hf": {"I": "7/2", "γ/2π_MHz/T": 1.728, "Q_barn": 3.37, "natural_abundance_percent": 18.6, "tests_on_radicals": {"with pure d spin": "none", "with s-like spin": {"all_electron_a_in_HSE06_MHz": 511, "VASP's_error_percent": {"HSE06": 10, "r²SCAN": 10, "PBEsol": 12}}, "VASP's_error_in_b_in_HSE06_percent": -7}}}, "about_the_shells": "No symmetry was imposed on the runs. The approximate point group has those of the crystal's operations that keep the nearby atoms within 0.07 Å (0.2 Å in a flexible network, if its bonds match), and the main spins and their couplings within 15%, in HSE06 or on a mesh if one was run. Spins and tensors are averaged over it, since the supercell and its k-point often have less symmetry than the defect. Where they split like nuclei by more than that, the group found is too low. A shell is the nuclei of one element that lie about as far from the defect's middle and whose principal values match within about 5% of the largest, by symmetry or by chance. Its values are their mean, and its place, neighbours and axis are those of one of them. Only the defect's own atoms, those with the most spin and the most strongly coupled are given, and none that lies nearly as close to the defect's image in the next cell. The values are for one frozen structure, whose spin can be gathered on fewer atoms than ESR finds. A real centre that hops or tunnels between like distortions shows their average, and one on another of the host's sites may differ.", "approximate_point_group": "C1", "shells": [{"nucleus": "³³S", "count": 1, "role": "the defect's own and the one with the most spin in HSE06", "place_Å": "0.47 -1.08 0.03", "neighbours": "1 In at 2.36 Å, 2 O at 2.36 to 2.62 Å and 3 Hf at 2.46 to 2.84 Å", "spin_on_each_atom": {"HSE06": 0.474, "DD-PBE0": 0.472, "r²SCAN": 0.464, "PBEsol": 0.437}, "spin_in_its_sphere_in_HSE06": {"s": 0.014, "p": 0.31, "d": 0.005}, "isotropic_a_MHz": {"HSE06": 37.6, "DD-PBE0": 35.0, "r²SCAN": 55.9, "PBEsol": 35.0}, "axial_b_MHz": {"HSE06": 50.3, "DD-PBE0": 50.1, "r²SCAN": 48.7, "PBEsol": 46.0}, "principal_values_in_HSE06_MHz": [138, -13.2, -12.4], "axis_of_b_in_HSE06": "0.20 0.63 0.75", "quadrupole_coupling_eQVzz/h_MHz": {"HSE06": -29.0, "DD-PBE0": -28.8, "r²SCAN": -27.3, "PBEsol": -26.5}, "η_in_HSE06": 0.31}, {"nucleus": "¹¹⁵In", "count": 1, "role": "the defect's own", "place_Å": "-0.47 1.08 -0.03", "from_the_nearest_atom_with_the_most_spin_Å": 2.36, "neighbours": "5 O at 2.07 to 2.38 Å and 1 S at 2.36 Å", "spin_on_each_atom": {"HSE06": 0.009, "DD-PBE0": 0.01, "r²SCAN": 0.01, "PBEsol": 0.012}, "spin_in_its_sphere_in_HSE06": {"s": 0.002, "p": 0.004, "d": 0.004}, "isotropic_a_MHz": {"HSE06": 51.6, "DD-PBE0": 54.8, "r²SCAN": 60.2, "PBEsol": 92.6}, "axial_b_MHz": {"HSE06": 9.8, "DD-PBE0": 9.78, "r²SCAN": 9.37, "PBEsol": 9.32}, "principal_values_in_HSE06_MHz": [71.2, 43.8, 39.9], "axis_of_b_in_HSE06": "-0.36 0.89 0.27", "quadrupole_coupling_eQVzz/h_MHz": {"HSE06": -260, "DD-PBE0": -258, "r²SCAN": -250, "PBEsol": -247}, "η_in_HSE06": 0.14}, {"nucleus": "¹⁷O", "count": 1, "place_Å": "0.34 0.22 1.99", "from_the_nearest_atom_with_the_most_spin_Å": 2.36, "neighbours": "2 Hf at 2.06 to 2.07 Å, 1 In at 2.34 Å and 1 S at 2.36 Å", "spin_on_each_atom": {"HSE06": 0.36, "DD-PBE0": 0.356, "r²SCAN": 0.343, "PBEsol": 0.319}, "spin_in_its_sphere_in_HSE06": {"s": 0.01, "p": 0.313}, "isotropic_a_MHz": {"HSE06": -65.9, "DD-PBE0": -62.9, "r²SCAN": -78.6, "PBEsol": -44.0}, "core's_part_of_a_in_HSE06_MHz": 51.5, "axial_b_MHz": {"HSE06": -59.6, "DD-PBE0": -58.9, "r²SCAN": -56.5, "PBEsol": -50.3}, "principal_values_in_HSE06_MHz": [-185, -6.96, -5.57], "axis_of_b_in_HSE06": "-0.13 0.44 0.89", "quadrupole_coupling_eQVzz/h_MHz": {"HSE06": -5.05, "DD-PBE0": -4.98, "r²SCAN": -4.66, "PBEsol": -4.14}, "η_in_HSE06": 0.41}, {"nucleus": "¹⁷O", "count": 1, "place_Å": "-1.03 -2.96 -1.50", "from_the_nearest_atom_with_the_most_spin_Å": 2.85, "neighbours": "4 Hf at 2.15 to 2.24 Å", "spin_on_each_atom": {"HSE06": 0.038, "DD-PBE0": 0.039, "r²SCAN": 0.043, "PBEsol": 0.047}, "spin_in_its_sphere_in_HSE06": {"s": 0.002, "p": 0.029}, "isotropic_a_MHz": {"HSE06": -12.4, "DD-PBE0": -12.1, "r²SCAN": -14.5, "PBEsol": -9.71}, "core's_part_of_a_in_HSE06_MHz": 4.72, "axial_b_MHz": {"HSE06": -5.84, "DD-PBE0": -5.94, "r²SCAN": -6.65, "PBEsol": -6.87}, "principal_values_in_HSE06_MHz": [-24.1, -6.57, -6.53], "axis_of_b_in_HSE06": "0.57 0.65 0.50", "quadrupole_coupling_eQVzz/h_MHz": {"HSE06": -0.61, "DD-PBE0": -0.61, "r²SCAN": -0.61, "PBEsol": -0.59}, "η_in_HSE06": 0.4}, {"nucleus": "¹⁷⁷Hf", "count": 1, "place_Å": "-0.02 -1.43 -2.75", "from_the_nearest_atom_with_the_most_spin_Å": 2.84, "neighbours": "6 O at 2.04 to 2.22 Å and 1 S at 2.84 Å", "spin_on_each_atom": {"HSE06": 0.032, "DD-PBE0": 0.032, "r²SCAN": 0.03, "PBEsol": 0.032}, "spin_in_its_sphere_in_HSE06": {"p": 0.002, "d": 0.015}, "isotropic_a_MHz": {"HSE06": 9.56, "DD-PBE0": 9.49, "r²SCAN": 8.97, "PBEsol": 9.73}, "axial_b_MHz": {"HSE06": 3.67, "DD-PBE0": 3.7, "r²SCAN": 3.63, "PBEsol": 3.66}, "principal_values_in_HSE06_MHz": [16.9, 6.02, 5.76], "axis_of_b_in_HSE06": "0.34 0.31 0.89"}, {"nucleus": "¹⁷O", "count": 1, "place_Å": "1.77 -2.41 -2.32", "from_the_nearest_atom_with_the_most_spin_Å": 2.99, "neighbours": "3 Hf at 2.08 to 2.14 Å", "spin_on_each_atom": {"HSE06": 0.028, "DD-PBE0": 0.028, "r²SCAN": 0.03, "PBEsol": 0.032}, "spin_in_its_sphere_in_HSE06": {"s": 0.001, "p": 0.02}, "isotropic_a_MHz": {"HSE06": -7.05, "DD-PBE0": -6.83, "r²SCAN": -8.53, "PBEsol": -5.2}, "core's_part_of_a_in_HSE06_MHz": 3.25, "axial_b_MHz": {"HSE06": -4.14, "DD-PBE0": -4.17, "r²SCAN": -4.47, "PBEsol": -4.52}, "principal_values_in_HSE06_MHz": [-15.3, -2.92, -2.9], "axis_of_b_in_HSE06": "-0.35 0.39 0.85", "quadrupole_coupling_eQVzz/h_MHz": {"HSE06": 1.88, "DD-PBE0": 1.83, "r²SCAN": 1.65, "PBEsol": 1.56}, "η_in_HSE06": 0.56}, {"nucleus": "¹⁷⁷Hf", "count": 1, "place_Å": "2.73 -1.91 -0.47", "from_the_nearest_atom_with_the_most_spin_Å": 2.46, "neighbours": "6 O at 2.07 to 2.19 Å and 1 S at 2.46 Å", "spin_on_each_atom": {"HSE06": 0.0, "DD-PBE0": 0.0, "r²SCAN": -0.002, "PBEsol": 0.003}, "spin_in_its_sphere_in_HSE06": {"p": -0.001, "d": -0.002}, "isotropic_a_MHz": {"HSE06": -12.5, "DD-PBE0": -12.2, "r²SCAN": -15.3, "PBEsol": -9.41}, "axial_b_MHz": {"HSE06": -0.6, "DD-PBE0": -0.59, "r²SCAN": -0.74, "PBEsol": -0.45}, "principal_values_in_HSE06_MHz": [-13.7, -12.1, -11.7], "axis_of_b_in_HSE06": "0.79 -0.55 -0.27"}, {"nucleus": "¹⁷⁷Hf", "count": 1, "place_Å": "-0.84 -1.40 2.50", "from_the_nearest_atom_with_the_most_spin_Å": 2.82, "neighbours": "7 O at 2.07 to 2.24 Å and 1 S at 2.82 Å", "spin_on_each_atom": {"HSE06": -0.009, "DD-PBE0": -0.009, "r²SCAN": -0.008, "PBEsol": -0.007}, "spin_in_its_sphere_in_HSE06": {"p": -0.001, "d": -0.009}, "isotropic_a_MHz": {"HSE06": -12.6, "DD-PBE0": -12.3, "r²SCAN": -12.3, "PBEsol": -10.2}, "axial_b_MHz": {"HSE06": 0.38, "DD-PBE0": 0.36, "r²SCAN": 0.34, "PBEsol": 0.26}, "principal_values_in_HSE06_MHz": [-13.1, -12.9, -11.9], "axis_of_b_in_HSE06": "0.78 -0.42 0.46"}], "agreement_between_methods": {"about": "Each is against HSE06. The overlap is 1 − Σ|s − s′|/Σ(|s| + |s′|) over all atoms, and is 1 where their spins are the same. The counts and the mean are over the shells above that have a principal value of 5 MHz or more in HSE06, and the mean is of the changes' sizes, in the principal value whose axis lies nearest to that of HSE06's largest. DD-PBE0 has nearly HSE06's share of exact exchange in this host, so their agreement is little test.", "DD-PBE0": {"overlap_of_the_atoms'_spins": 0.99, "shells_with_the_same_sign_of_a": "8 of 8", "same_strongest_shell": true, "mean_change_in_the_largest_principal_value_percent": 2}, "r²SCAN": {"overlap_of_the_atoms'_spins": 0.97, "shells_with_the_same_sign_of_a": "8 of 8", "same_strongest_shell": true, "mean_change_in_the_largest_principal_value_percent": 10}, "PBEsol": {"overlap_of_the_atoms'_spins": 0.92, "shells_with_the_same_sign_of_a": "8 of 8", "same_strongest_shell": true, "mean_change_in_the_largest_principal_value_percent": 18}}, "host_crystal": {"space_group": "P2_1/c", "primitive_cell_Å": ["5.1136 0.0000 -0.0068", "0.0000 5.1816 0.0000", "-0.8647 0.0000 5.2237"], "supercell_matrix": [[-1, 2, -1], [1, 2, 1], [2, -1, -1]], "nearest_image_Å": 12.4}, "run_times": ["a rough start in PBEsol or PBEsol+U, an HSE06 relaxation, and the couplings in HSE06 and then in the three other methods, in VASP (144 atoms): 8,030 s on 16 vCPUs (AMD EPYC)."]}